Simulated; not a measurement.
{"formula": "La5Sb2Te2", "space_group": "Cmce", "property": "orbital make-up of the electronic states", "method": {"name": "r²SCAN+rVV10, with Löwdin's projections of the states", "program": "our DFT code", "known_error": "In our tests on 61 crystals, our DFT code and VASP agreed within 0.05 eV on a centre and 1 point on a share nine times in ten, but another choice of orbitals often changes a share by 10 to 60% of itself, and typically moves a centre by 0.1 eV, or by 0.3 for an early metal's d and 0.7 for a metal's p."}, "notes": ["Our DFT code projects the states on free atoms' orbitals, made orthogonal by Löwdin's method, and our own script averages over energy, so counts and shares are approximate.", "A shell's centre is the mean energy of the middle 80% of its filled states, over all its element's atoms, and its marks are the means around their 10% and 90% points. Its count includes its share of the bonds, so a formally empty shell has one too.", "Energies are from the Fermi level, and states are counted down to −12 eV, or −17 for La 5d, Sb 5s, Sb 5p, Te 5s and Te 5p. A shell may have gaps between its marks, so its centre is a mean and needn't be a level. Weight in a distant band can pull a mark far out, and the centre too.", "Densities of states are of both spins, and are converged to about 5%, except beside narrow peaks and in dips. Those at the Fermi level are averaged over about 0.1 eV, so beside a steep edge they take in its tail.", "The rest of the states lies in shells that aren't named, such as most elements' outer s, or in no orbital, as between the atoms. Most metals' empty p shells aren't projected on, so their neighbours' counts and shares take in part of that weight.", "The d shell of La is wide enough to take in part of the neighbours' states, so its weight in the filled states and at the Fermi level can be too high.", "The f shell of La is empty in the free atom, so its count is mixed in from other states, and its weight in the filled states and at the Fermi level depends much on the projection.", "These states are calculated without spin–orbit coupling, which would split Sb 5p and Te 5p."], "caution": "The crystal's structure or ground state is in some doubt; see the notes after the results.", "values": {"filled_shells": {"La 5d": {"electrons_per_atom": 2.3, "centre_eV": -2.18, "lower_mark_eV": null, "upper_mark_eV": -0.2}, "La 4f": {"electrons_per_atom": 0.1, "centre_eV": -1.92, "lower_mark_eV": -4.4, "upper_mark_eV": -0.2}, "Sb 5s": {"electrons_per_atom": 1.5, "centre_eV": -9.45, "lower_mark_eV": -9.9, "upper_mark_eV": -8.6}, "Sb 5p": {"electrons_per_atom": 3.5, "centre_eV": -2.74, "lower_mark_eV": -3.9, "upper_mark_eV": -1.6}, "Te 5s": {"electrons_per_atom": 1.6, "centre_eV": -12.08, "lower_mark_eV": -12.2, "upper_mark_eV": -11.9}, "Te 5p": {"electrons_per_atom": 4.3, "centre_eV": -3.88, "lower_mark_eV": -4.6, "upper_mark_eV": -2.9}}, "states_at_the_fermi_level_per_eV_per_atom": 0.69, "mean_states_per_eV_per_atom_in_ranges_from_the_fermi_level": {"−1.5 to 0 eV": 0.46, "−0.3 to 0 eV": 0.85, "0 to 0.3 eV": 0.79, "0 to 1.5 eV": 1.45}, "shares_at_the_fermi_level_percent": {"La 5d": 81, "La 4f": 7, "Sb 5p": 3, "Te 5p": 2, "the rest": 6}, "states_at_the_fermi_level_per_eV_per_atom_of_its_element": {"La 5d": 1.0, "La 4f": 0.092, "Sb 5s": 0.011, "Sb 5p": 0.097, "Te 5s": 0.005, "Te 5p": 0.06}}, "structure": {"cell": {"a": 16.21, "b": 8.492, "c": 8.536}, "sites": [["La", "4a", 0, 0, 0], ["La", "16g", 0.1343, 0.1587, 0.3427], ["Sb", "8f", 0, 0.1436, 0.6433], ["Te", "8d", 0.1988, 0, 0]], "relaxed_in": "r²SCAN+rVV10", "starting_structure": "a calculated one from the Alexandria database"}, "ground_state": {"method": "r²SCAN+rVV10", "program": "our DFT code", "energy_above_hull_meV_per_atom": 80, "magnetic_order": "ferromagnetic", "kind_of_order_is_decided_in_this_method": false}, "notes_on_the_results": {"notes": ["Part of La 5d lies far down, among the s bands, which pull its lower mark down to −6.7 eV, so that isn't given as a value.", "Within 1.5 eV of the Fermi level the density of states, per eV and atom and averaged over about 0.1 eV, is highest (4.69) at the upper end of that range. Within 1.5 eV of the Fermi level it is lowest (0.009) at −0.90 eV.", "The remaining notes are on the crystal's structure and ground state.", "The magnetic order is undecided, since the lowest states are too close to rank with confidence. DFT often gives a metal weak moments that the real one lacks, so this one's may not be real."]}, "run_times": {"this_property": ["Our DFT code, r²SCAN+rVV10 single point with density of states, 2 runs (18 atoms, 648-point k-mesh for the density of states, spin-polarised): 4.8 min (100 k-points) and 8.3 min (7×7×7 k-mesh) on 16 vCPUs (Intel Xeon)."]}}